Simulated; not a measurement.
{"material": "BiYO₃/Sr₀.₅Pb₀.₅ZrO₃ on Sr₀.₅Pb₀.₅ZrO₃(001)", "family": "junctions of perovskite oxides", "design": {"substrate": "Sr0.5Pb0.5ZrO3", "face": "001", "first": "BiYO3", "second": "Sr0.5Pb0.5ZrO3"}, "junction": "BiYO₃/Sr₀.₅Pb₀.₅ZrO₃ on Sr₀.₅Pb₀.₅ZrO₃(001)", "structure": "perovskite", "substrate": "Sr₀.₅Pb₀.₅ZrO₃", "face": "(001)", "method": {"program": "dft", "version": "0.2.0 for most permittivities and relaxations of superlattices", "settings": "PAW at 520 eV. Each layer is relaxed in r²SCAN as a strained bulk crystal. Its band edges are those of a dielectric-dependent hybrid, which is PBE0 with its share of exact exchange set once to the inverse of the layer's electronic permittivity in r²SCAN. r²SCAN adds the shifts from a finer k-mesh and from spin–orbit coupling. The potentials at the atoms of an r²SCAN superlattice line up the two layers, whose middles are held while the interfaces relax, and the barriers are the mean of its two interfaces'."}, "check_against_measurements": {"summary": "The barrier for holes was compared with five measured junctions (Schafranek et al., 2011; Treske et al., 2015; Baniecki et al., 2017; Kim et al., 2019; Hoffmann et al., 2026), which are too few for a verdict. Two of the five are photoemission values that their authors think 0.3 and 0.4 eV too small, and two more junctions were left out since laboratories disagree. Its mean error was 0.58 eV in a value, more than the measured values' mean size of 0.34 eV, and 0.43 eV in a change between two junctions, which beats predicting no change (0.73 eV) only through one of the five. Two barriers calculated as 1.1 eV were measured as 0.16 and 0.30 eV, and one calculated as −0.54 eV as 0.15 eV. HSE06, which hadn't been chosen beforehand, did better on the same five, with 0.37 eV in a value and 0.16 eV in a change. The barrier for electrons did worse than predicting no change, with a mean error of 1.2 eV on six junctions, whose values were derived from valence offsets and gaps, or from tunnelling fits that their authors call underestimates (Kim et al., 2017 and 2019; Cho et al., 2021). Alloys and the gaps are unchecked.", "properties": {"barrier for holes": {"bar": "missed, with too few cases, an error in a change of 0.43 eV, against a bar of 0.35 and 0.73 for predicting no change, and an error in a value of 0.58 eV, against a bar of 0.17", "least_change_taken_as_resolved": "0.75 eV"}}, "failed": {"barrier for electrons": "an error in a change of 0.83 eV, against a bar of 0.13 and 0.27 for predicting no change"}}, "warnings": "An alloy is one small ordered cell, the interfaces are undoped, and the atoms don't vibrate. Whether a layer could be grown, or would relax its strain, separate or take another structure, is untested. Each bulk layer keeps a centre of inversion, so a ferroelectric is calculated unpolarised. The superlattice's free planes can polarise. In five junctions with a titanate, barring their moves in the plane changed the r²SCAN line-up by up to 0.05 eV. Relaxed in the DFT code's r²SCAN, eleven alloys' lattice constants lay from 0.1% below to 0.8% above the interpolated ones, so an alloy's strains can be out by that much. Two B cations in equal amounts are in rock-salt order, whose gap may be far from a random alloy's. The layers share an AO plane at one interface and a BO₂ plane at the other, and the barriers are the mean of the two. Those planes leave no charge even where the cations' valences differ, so any electron gas is left out.", "definitions": "The barrier for electrons is the second layer's conduction edge less the first's, and that for holes is the first's valence edge less the second's. Of the four methods, the last is the result, and the only one that the check against measurements speaks of. The substrate only sets the lattice in the plane. Strain is positive under tension, against a lattice that in an alloy is interpolated linearly between calculated ones.", "barriers_from_the_first_layer_into_the_second_eV": {"r²SCAN": {"electrons": 0.078, "holes": 0.206}, "HSE06": {"electrons": 0.208, "holes": 0.231}, "dielectric-dependent hybrid": {"electrons": 0.212, "holes": 0.248}, "that hybrid with spin–orbit coupling": {"electrons": 0.497, "holes": 0.216}}, "calculated_alignment": "straddling (type I)", "layers": [{"material": "BiYO₃", "is_an_ordered_model_of_an_alloy": false, "strains_along_the_cell_vectors_in_the_plane_percent": [-2.38, -2.38], "principal_strains_in_the_plane_percent": [-2.38, -2.38], "strain_along_the_growth_percent": 2.04, "mean_bonds_A": {"Y–O": 2.266}, "mean_B_O_B_angles_degrees": {"in the plane": 134.4, "across the plane": 135.7}, "electronic_permittivity_r2scan": 5.25, "share_of_exact_exchange": 0.19, "orbitals_of_the_edges_r2scan": {"valence": {"O 2p": 0.775, "Bi 6s": 0.201, "Bi 6p": 0.019}, "conduction": {"O 2s": 0.14, "O 2p": 0.145, "Y 4s": 0.008, "Y 5s": 0.033, "Y 4d": 0.157, "Bi 6p": 0.516}}, "gap_eV": {"r²SCAN": 3.144, "HSE06": 3.732, "dielectric-dependent hybrid": 4.031, "that hybrid with spin–orbit coupling": 3.597}, "structure_before_relaxing_A": {"symbols": ["O", "O", "O", "O", "O", "O", "O", "O", "O", "O", "O", "O", "Y", "Y", "Y", "Y", "Bi", "Bi", "Bi", "Bi"], "cell": [[5.829, 0.0, 0.0], [0.0, 5.829, 0.0], [0.0, 0.0, 8.566828]], "positions": [[1.311525, 1.602975, -0.214178], [4.226025, 1.311525, 0.214178], [1.602975, 4.517475, -0.214178], [4.517475, 4.226025, 0.214178], [0.291441, 0.0, 2.141707], [2.623059, 2.9145, 2.141707], [1.311525, 1.602975, 4.497591], [4.226025, 1.311525, 4.069236], [1.602975, 4.517475, 4.497591], [4.517475, 4.226025, 4.069236], [-0.291441, 0.0, 6.425121], [3.205941, 2.9145, 6.425121], [0.0, 0.0, 0.0], [2.9145, 2.9145, 0.0], [0.0, 0.0, 4.283414], [2.9145, 2.9145, 4.283414], [2.9145, 0.0, 2.141707], [0.0, 2.9145, 2.141707], [2.9145, 0.0, 6.425121], [0.0, 2.9145, 6.425121]]}, "structure_after_relaxing_A": {"symbols": ["O", "O", "O", "O", "O", "O", "O", "O", "O", "O", "O", "O", "Y", "Y", "Y", "Y", "Bi", "Bi", "Bi", "Bi"], "cell": [[5.829, 0.0, 0.0], [0.0, 5.829, 0.0], [0.0, 0.0, 8.616603]], "positions": [[0.999889, 1.880627, 8.013152], [3.914389, 1.033873, 0.603451], [1.914611, 4.795127, 8.013152], [4.829111, 3.948373, 0.603451], [0.840821, 0.251862, 2.154151], [2.073679, 3.166362, 2.154151], [0.999889, 1.880627, 4.911752], [3.914389, 1.033873, 3.704851], [1.914611, 4.795127, 4.911752], [4.829111, 3.948373, 3.704851], [4.988179, -0.251862, 6.462452], [3.755321, 2.662638, 6.462452], [0.0, -0.0, -0.0], [2.9145, 2.9145, -0.0], [0.0, -0.0, 4.308301], [2.9145, 2.9145, 4.308301], [2.983224, -0.204663, 2.154151], [-0.068724, 2.709837, 2.154151], [2.845776, 0.204663, 6.462452], [0.068724, 3.119163, 6.462452]]}}, {"material": "Sr₀.₅Pb₀.₅ZrO₃", "is_an_ordered_model_of_an_alloy": true, "strains_along_the_cell_vectors_in_the_plane_percent": [0.0, 0.0], "principal_strains_in_the_plane_percent": [-0.0, -0.0], "strain_along_the_growth_percent": -0.02, "mean_bonds_A": {"Zr–O": 2.104}, "mean_B_O_B_angles_degrees": {"in the plane": 156.7, "across the plane": 156.7}, "electronic_permittivity_r2scan": 5.03, "share_of_exact_exchange": 0.199, "orbitals_of_the_edges_r2scan": {"valence": {"O 2p": 0.769, "Pb 6s": 0.223}, "conduction": {"O 2s": 0.007, "O 2p": 0.017, "Zr 4d": 0.914, "Pb 6p": 0.059}}, "gap_eV": {"r²SCAN": 3.428, "HSE06": 4.171, "dielectric-dependent hybrid": 4.491, "that hybrid with spin–orbit coupling": 4.31}, "structure_before_relaxing_A": {"symbols": ["O", "O", "O", "O", "O", "O", "O", "O", "O", "O", "O", "O", "Zr", "Zr", "Zr", "Zr", "Sr", "Pb", "Sr", "Pb"], "cell": [[5.829, 0.0, 0.0], [0.0, 5.829, 0.0], [0.0, 0.0, 8.243]], "positions": [[1.311525, 1.602975, -0.206086], [4.226025, 1.311525, 0.206086], [1.602975, 4.517475, -0.206086], [4.517475, 4.226025, 0.206086], [0.291434, 0.0, 2.06075], [2.623066, 2.9145, 2.06075], [1.311525, 1.602975, 4.327586], [4.226025, 1.311525, 3.915414], [1.602975, 4.517475, 4.327586], [4.517475, 4.226025, 3.915414], [-0.291434, 0.0, 6.18225], [3.205934, 2.9145, 6.18225], [0.0, 0.0, 0.0], [2.9145, 2.9145, 0.0], [0.0, 0.0, 4.1215], [2.9145, 2.9145, 4.1215], [2.9145, 0.0, 2.06075], [0.0, 2.9145, 2.06075], [2.9145, 0.0, 6.18225], [0.0, 2.9145, 6.18225]]}, "structure_after_relaxing_A": {"symbols": ["O", "O", "O", "O", "O", "O", "O", "O", "O", "O", "O", "O", "Zr", "Zr", "Zr", "Zr", "Sr", "Pb", "Sr", "Pb"], "cell": [[5.829, 0.0, 0.0], [0.0, 5.829, 0.0], [0.0, 0.0, 8.241311]], "positions": [[1.281213, 1.635212, 7.886947], [4.148702, 1.237045, 0.275885], [1.680298, 4.591955, 7.965426], [4.547787, 4.193788, 0.354364], [0.420765, 0.078386, 2.060328], [2.498506, 2.981388, 2.060328], [1.281213, 1.635212, 4.47502], [4.148702, 1.237045, 3.84477], [1.680298, 4.591955, 4.396541], [4.547787, 4.193788, 3.766291], [5.408235, -0.078386, 6.180983], [3.330494, 2.847612, 6.180983], [0.0, -0.0, -0.0], [2.9145, 2.9145, -0.0], [0.0, -0.0, 4.120655], [2.9145, 2.9145, 4.120655], [2.942526, -0.152872, 2.060328], [-0.050668, 2.826402, 2.060328], [2.886474, 0.152872, 6.180983], [0.050668, 3.002598, 6.180983]]}}], "superlattice": {"thicknesses_A": {"BiYO₃": 23.7, "Sr₀.₅Pb₀.₅ZrO₃": 26.8}, "atoms_held": [1, 3, 6, 8, 11, 14, 17, 20, 23, 26, 29, 31, 34, 36, 39, 42, 45, 48, 51, 53, 56, 59, 63, 66, 70, 73, 76, 79, 82, 85, 89, 92, 95, 98, 102, 105, 108, 111, 115, 118], "structure_before_relaxing_A": {"symbols": ["O", "O", "O", "O", "O", "O", "O", "O", "O", "O", "O", "O", "O", "O", "O", "O", "O", "O", "O", "O", "O", "O", "O", "O", "O", "O", "O", "O", "O", "O", "O", "O", "O", "Y", "Y", "Y", "Y", "Y", "Y", "Y", "Y", "Y", "Y", "Y", "Bi", "Bi", "Bi", "Bi", "Bi", "Bi", "Bi", "Bi", "Bi", "Bi", "Bi", "O", "O", "O", "O", "O", "O", "O", "O", "O", "O", "O", "O", "O", "O", "O", "O", "O", "O", "O", "O", "O", "O", "O", "O", "O", "O", "O", "O", "O", "O", "O", "O", "O", "O", "O", "O", "O", "O", "O", "Zr", "Zr", "Zr", "Zr", "Zr", "Zr", "Zr", "Zr", "Zr", "Zr", "Zr", "Zr", "Zr", "Sr", "Sr", "Sr", "Pb", "Pb", "Pb", "Sr", "Sr", "Sr", "Sr", "Pb", "Pb", "Pb"], "cell": [[5.829, 0.0, 0.0], [0.0, 5.829, 0.0], [0.0, 0.0, 50.479919]], "positions": [[0.999889, 1.880627, 49.876468], [0.999889, 1.880627, 8.013152], [0.999889, 1.880627, 16.629755], [3.914389, 1.033873, 9.220054], [3.914389, 1.033873, 17.836657], [1.914611, 4.795127, 49.876468], [1.914611, 4.795127, 8.013152], [1.914611, 4.795127, 16.629755], [4.829111, 3.948373, 9.220054], [4.829111, 3.948373, 17.836657], [0.840821, 0.251862, 2.154151], [0.840821, 0.251862, 10.770754], [0.840821, 0.251862, 19.387357], [2.073679, 3.166362, 2.154151], [2.073679, 3.166362, 10.770754], [2.073679, 3.166362, 19.387357], [0.999889, 1.880627, 4.911752], [0.999889, 1.880627, 13.528355], [0.999889, 1.880627, 22.144958], [3.914389, 1.033873, 3.704851], [3.914389, 1.033873, 12.321454], [3.914389, 1.033873, 20.938057], [1.914611, 4.795127, 4.911752], [1.914611, 4.795127, 13.528355], [1.914611, 4.795127, 22.144958], [4.829111, 3.948373, 3.704851], [4.829111, 3.948373, 12.321454], [4.829111, 3.948373, 20.938057], [4.988179, 5.577138, 6.462452], [4.988179, 5.577138, 15.079055], [3.755321, 2.662638, 6.462452], [3.755321, 2.662638, 15.079055], [3.755321, 2.662638, 23.695658], [0.0, 0.0, 0.0], [0.0, 0.0, 8.616603], [0.0, 0.0, 17.233206], [2.9145, 2.9145, 8.616603], [2.9145, 2.9145, 17.233206], [0.0, 0.0, 4.308301], [0.0, 0.0, 12.924904], [0.0, 0.0, 21.541507], [2.9145, 2.9145, 4.308301], [2.9145, 2.9145, 12.924904], [2.9145, 2.9145, 21.541507], [2.983224, 5.624337, 2.154151], [2.983224, 5.624337, 10.770754], [2.983224, 5.624337, 19.387357], [5.760276, 2.709837, 2.154151], [5.760276, 2.709837, 10.770754], [5.760276, 2.709837, 19.387357], [2.845776, 0.204663, 6.462452], [2.845776, 0.204663, 15.079055], [0.068724, 3.119163, 6.462452], [0.068724, 3.119163, 15.079055], [0.068724, 3.119163, 23.695658], [1.281213, 1.635212, 25.401622], [1.281213, 1.635212, 33.642933], [1.281213, 1.635212, 41.884244], [4.148702, 1.237045, 26.031871], [4.148702, 1.237045, 34.273182], [4.148702, 1.237045, 42.514493], [4.148702, 1.237045, 0.275885], [1.680298, 4.591955, 25.480101], [1.680298, 4.591955, 33.721412], [1.680298, 4.591955, 41.962723], [4.547787, 4.193788, 26.11035], [4.547787, 4.193788, 34.351661], [4.547787, 4.193788, 42.592972], [4.547787, 4.193788, 0.354364], [0.420765, 0.078386, 27.816314], [0.420765, 0.078386, 36.057625], [0.420765, 0.078386, 44.298936], [2.498506, 2.981388, 27.816314], [2.498506, 2.981388, 36.057625], [2.498506, 2.981388, 44.298936], [1.281213, 1.635212, 30.231006], [1.281213, 1.635212, 38.472317], [1.281213, 1.635212, 46.713628], [4.148702, 1.237045, 29.600756], [4.148702, 1.237045, 37.842067], [4.148702, 1.237045, 46.083378], [1.680298, 4.591955, 30.152527], [1.680298, 4.591955, 38.393838], [1.680298, 4.591955, 46.635149], [4.547787, 4.193788, 29.522277], [4.547787, 4.193788, 37.763588], [4.547787, 4.193788, 46.004899], [5.408235, 5.750614, 23.695658], [5.408235, 5.750614, 31.936969], [5.408235, 5.750614, 40.17828], [5.408235, 5.750614, 48.419591], [3.330494, 2.847612, 31.936969], [3.330494, 2.847612, 40.17828], [3.330494, 2.847612, 48.419591], [0.0, 0.0, 25.755986], [0.0, 0.0, 33.997297], [0.0, 0.0, 42.238608], [2.9145, 2.9145, 25.755986], [2.9145, 2.9145, 33.997297], [2.9145, 2.9145, 42.238608], [2.9145, 2.9145, 0.0], [0.0, 0.0, 29.876641], [0.0, 0.0, 38.117952], [0.0, 0.0, 46.359263], [2.9145, 2.9145, 29.876641], [2.9145, 2.9145, 38.117952], [2.9145, 2.9145, 46.359263], [2.942526, 5.676128, 27.816314], [2.942526, 5.676128, 36.057625], [2.942526, 5.676128, 44.298936], [5.778332, 2.826402, 27.816314], [5.778332, 2.826402, 36.057625], [5.778332, 2.826402, 44.298936], [2.886474, 0.152872, 23.695658], [2.886474, 0.152872, 31.936969], [2.886474, 0.152872, 40.17828], [2.886474, 0.152872, 48.419591], [0.050668, 3.002598, 31.936969], [0.050668, 3.002598, 40.17828], [0.050668, 3.002598, 48.419591]]}, "structure_after_relaxing_A": {"symbols": ["O", "O", "O", "O", "O", "O", "O", "O", "O", "O", "O", "O", "O", "O", "O", "O", "O", "O", "O", "O", "O", "O", "O", "O", "O", "O", "O", "O", "O", "O", "O", "O", "O", "Y", "Y", "Y", "Y", "Y", "Y", "Y", "Y", "Y", "Y", "Y", "Bi", "Bi", "Bi", "Bi", "Bi", "Bi", "Bi", "Bi", "Bi", "Bi", "Bi", "O", "O", "O", "O", "O", "O", "O", "O", "O", "O", "O", "O", "O", "O", "O", "O", "O", "O", "O", "O", "O", "O", "O", "O", "O", "O", "O", "O", "O", "O", "O", "O", "O", "O", "O", "O", "O", "O", "O", "Zr", "Zr", "Zr", "Zr", "Zr", "Zr", "Zr", "Zr", "Zr", "Zr", "Zr", "Zr", "Zr", "Sr", "Sr", "Sr", "Pb", "Pb", "Pb", "Sr", "Sr", "Sr", "Sr", "Pb", "Pb", "Pb"], "cell": [[5.829, 0.0, 0.0], [0.0, 5.829, 0.0], [0.0, 0.0, 50.479919]], "positions": [[1.158743, 1.837208, 50.20418], [0.999889, 1.880627, 8.013152], [1.010707, 1.873803, 16.621699], [3.914389, 1.033873, 9.220054], [3.929331, 1.05012, 17.875461], [1.990793, 4.753501, 50.250225], [1.914611, 4.795127, 8.013152], [1.923395, 4.800716, 16.639079], [4.829111, 3.948373, 9.220054], [4.846766, 3.937843, 17.838065], [0.81135, 0.245953, 2.208694], [0.840821, 0.251862, 10.770754], [0.834132, 0.238426, 19.389036], [2.151808, 3.122589, 2.131556], [2.073679, 3.166362, 10.770754], [2.053138, 3.175336, 19.372689], [1.022351, 1.865066, 4.904915], [0.999889, 1.880627, 13.528355], [1.069148, 1.77272, 22.200811], [3.992203, 1.07114, 3.626766], [3.914389, 1.033873, 12.321454], [3.756718, 0.904885, 21.090152], [1.94296, 4.789851, 4.904503], [1.914611, 4.795127, 13.528355], [1.553731, 4.509651, 22.285463], [4.853538, 3.92476, 3.698569], [4.829111, 3.948373, 12.321454], [4.783254, 3.922829, 20.954037], [4.982261, 5.569471, 6.473368], [4.988179, 5.577138, 15.079055], [3.768776, 2.650909, 6.462893], [3.755321, 2.662638, 15.079055], [3.508127, 2.762552, 23.729838], [0.049206, -0.081462, 0.059496], [0.0, 0.0, 8.616603], [0.002047, 0.003902, 17.238664], [2.9145, 2.9145, 8.616603], [2.915343, 2.91352, 17.232306], [-0.006136, -0.02338, 4.324687], [0.0, 0.0, 12.924904], [-0.036007, 0.021199, 21.558658], [2.943416, 2.904839, 4.296421], [2.9145, 2.9145, 12.924904], [2.87675, 2.899832, 21.56717], [2.961264, 5.640844, 2.072472], [2.983224, 5.624337, 10.770754], [2.964972, 5.613936, 19.38642], [5.756841, 2.653585, 2.140546], [5.760276, 2.709837, 10.770754], [5.756037, 2.728848, 19.404085], [2.840831, 0.199675, 6.463046], [2.845776, 0.204663, 15.079055], [0.079649, 3.105958, 6.44604], [0.068724, 3.119163, 15.079055], [0.221046, 3.25374, 23.654062], [1.268004, 1.614217, 25.341639], [1.281213, 1.635212, 33.642933], [1.276435, 1.655194, 41.893894], [4.093703, 1.206462, 26.089986], [4.148702, 1.237045, 34.273182], [4.173199, 1.279792, 42.529566], [3.947257, 1.149502, 0.548834], [1.550709, 4.473236, 25.35564], [1.680298, 4.591955, 33.721412], [1.67782, 4.611977, 41.967203], [4.476265, 4.231278, 26.160655], [4.547787, 4.193788, 34.351661], [4.518658, 4.239005, 42.585597], [4.683213, 3.93474, 0.600656], [0.417447, -0.148831, 27.801109], [0.420765, 0.078386, 36.057625], [0.422588, 0.180964, 44.293858], [2.518448, 3.012495, 27.815465], [2.498506, 2.981388, 36.057625], [2.491113, 2.988001, 44.302466], [1.310501, 1.594683, 30.211937], [1.281213, 1.635212, 38.472317], [1.317172, 1.639846, 46.66816], [4.137308, 1.209019, 29.631009], [4.148702, 1.237045, 37.842067], [4.214979, 1.347576, 46.019955], [1.653542, 4.552839, 30.177944], [1.680298, 4.591955, 38.393838], [1.682298, 4.626571, 46.613505], [4.547873, 4.18746, 29.556598], [4.547787, 4.193788, 37.763588], [4.47183, 4.299244, 46.040657], [5.232327, 5.578664, 23.752729], [5.413056, 5.696889, 31.93553], [5.408235, 5.750614, 40.17828], [5.397104, 6.076088, 48.381854], [3.338444, 2.853702, 31.940942], [3.330494, 2.847612, 40.17828], [3.285035, 2.776992, 48.477721], [-0.070775, 0.076779, 25.730891], [0.0, 0.0, 33.997297], [-0.003113, -0.010916, 42.228883], [2.960073, 2.913653, 25.725677], [2.9145, 2.9145, 33.997297], [2.915848, 2.932707, 42.242557], [2.849958, 2.93184, 0.055589], [-0.002041, 0.040057, 29.878222], [0.0, 0.0, 38.117952], [0.004451, -0.037955, 46.350309], [2.914259, 2.908192, 29.871684], [2.9145, 2.9145, 38.117952], [2.912902, 2.942607, 46.354052], [2.936504, 5.679385, 27.863248], [2.942526, 5.676128, 36.057625], [2.945879, 5.70771, 44.296376], [5.81502, 3.103863, 27.812188], [5.778332, 2.826402, 36.057625], [5.78605, 2.70048, 44.294523], [2.8119, 0.216935, 23.72897], [2.885201, 0.151179, 31.935979], [2.886474, 0.152872, 40.17828], [2.898773, 0.183316, 48.35147], [0.040333, 3.072691, 31.926705], [0.050668, 3.002598, 40.17828], [-0.003367, 2.705678, 48.382721]]}}, "run_times": ["r²SCAN relaxation of a strained layer in the DFT code, 4 runs (20 atoms): 25 to 51 s each on 16 vCPUs (AMD EPYC, Intel Xeon).", "r²SCAN bands and permittivity of a strained layer in the DFT code, 2 runs (20 atoms): 75 to 261 s each on 16 vCPUs (AMD EPYC, Intel Xeon).", "r²SCAN, HSE06, dielectric-dependent hybrid and spin–orbit levels of a strained layer in the DFT code, 2 runs (20 atoms): 145 to 150 s each on 16 vCPUs (AMD EPYC).", "r²SCAN relaxation of the superlattice (120 atoms): 433 s on 16 vCPUs (AMD EPYC)."]}